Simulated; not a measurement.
{"property": "capture of carriers at a defect's level", "host": "Hf₀.₅Zr₀.₅O₂ in hafnia's polar orthorhombic form, with Hf and Zr in alternate (001) planes", "formula": "HfZrO4", "space_group": "Pc", "defect": "Ta on a site of Hf next to a vacancy of O", "symbol": "Ta_Hf–v_O", "level": "(+1/0)", "lies_on": "site 3 of O's 4 kinds (2 Hf and 2 Zr at a mean 2.19 Å in the crystal)", "series": ["Capture at the levels of Ta_Hf–v_O in Hf₀.₅Zr₀.₅O₂ in hafnia's polar orthorhombic form, with Hf and Zr in alternate (001) planes", "Capture at the (+1/0) level of Ta_Hf in Hf₀.₅Zr₀.₅O₂ in hafnia's polar orthorhombic form, with Hf and Zr in alternate (001) planes, alone and with a neighbouring defect", "Capture at the (+1/0) level of v_O in Hf₀.₅Zr₀.₅O₂ in hafnia's polar orthorhombic form, with Hf and Zr in alternate (001) planes, alone and with a neighbouring defect"], "method": "Every value is calculated by DFT, and not measured, in our plane-wave PAW DFT code. Each is under its method's name: the screened hybrid HSE06; DD-r²SCAN, which is r²SCAN with a share of 1/ε∞ = 0.205 of unscreened exact exchange; the middle-range hybrid HISS; or plain r²SCAN, whose gap is too narrow. The cell has 144 sites, on r²SCAN's lattice, with one mean-value k-point and smooth cutoffs centred on 510 eV (HSE06 and HISS) and 540 eV (DD-r²SCAN and r²SCAN). Each charge's start came from a search of many sites, shapes and spins in r²SCAN and HSE06, on an earlier build. HSE06 relaxed those starts. To find two states that a downhill path joins, one charge's structure is then given the other charge and relaxed. Each method relaxed both states at those spins, and followed each along the line through the minima, with closed shells kept unpolarised. Lower electronic states were searched for at both minima's structures, and not at the other points. The points take a looser SCF tolerance than the default, which moved a test's energy by under 0.2 meV. Where the carrier leaves its orbital on the defect, the difference of the two curves is extended as a straight line. Levels have Kumagai and Oba's correction (Phys. Rev. B 89, 195205), and count from that method's own band edges. The ions beyond the cell are added, as a second vibration that a point charge displaces, to the relaxation energies, Huang–Rhys factors, light, barriers and cross-sections. Cross-sections follow Alkauskas, Yan and Van de Walle (Phys. Rev. B 90, 075202), on each method's anharmonic curves. All take HSE06's electron–phonon coupling with the bands within 26 meV of the edge, uncorrected for the cell's charge, and a point charge's Sommerfeld factor at HSE06's harmonic mean mass. That analysis is by our own code. There is no spin–orbit coupling, dispersion term, vibrational entropy or narrowing of the gap by vibrations.", "lab_check": {"result": "This kind missed most of the marks that were set before it was compared with measurements. Only its levels passed. The figures are HSE06's, mostly for Si, Ge and GaN, and no gate oxide or silicon nitride was checked.", "levels": "Passed in HSE06 and DD-r²SCAN, and missed in the other two. 55 of 57 were found, and missed by 0.13 eV on average (10% of the gap), and by up to 0.67. DD-r²SCAN's missed by 0.13, HISS's by 0.18 and r²SCAN's by 0.28. Differences within a host missed by 0.14 eV, which is 90% of their mean size, though those over 0.2 eV had the right sign in 93% of pairs. The only three in oxides (Ga₂O₃ and ZnO) were all about 0.4 eV too shallow (34 to 71% of their depth). HSE06's gaps of GaN and AlN are 8% too narrow, and the other hybrids' 5 to 16% too wide. Oxides' gaps may be further off.", "relaxation_energies": "Missed. 20 were too large by 0.17 eV on average (53% of the measured mean), as an offset and not a factor, and the other hybrids' were larger still. In GaN about 0.07 eV of that comes from how the measured ones are defined. Changes within a host were good to 28%, and those over 0.1 eV had the right sign in 96% of pairs. Ten phonon energies were 37% too low, largely as they leave out the ions beyond the cell.", "light": "Missed. All 16 energies were too low, by 0.45 eV on average (17%; DD-r²SCAN's missed by 12% and HISS's by 11%) and by up to 1.3 in ZnO, though changes over 0.2 eV within a host all had the right sign. Ten widths in GaN were within 11% on average, but their order was unreliable.", "cross_sections": "Missed badly. 30 of 44 got a value. The 16 that release under three times their relaxation energy were off by a median factor of 10, and by up to 10⁵. The other 14 were off by a median factor of about 6,000, and by up to 10¹⁰ or more, nearly all too low, as were all 7 at attractive centres.", "barriers": "Missed. The cross-sections' own had a value for only 11, which missed by 0.02 eV on average, or as much as their size. Of the 16 classical barriers on the curves, 8 were under 0.1 eV, and the rest were 0.12 to 2.3 eV. So a high barrier or a small cross-section here doesn't show that the real capture is slow."}, "known_error": "A random sample, of 69 levels of 25 defects, was repeated in HSE06 in a cell about twice as large, at one k-point. In gaps over 2 eV the levels moved by 0.3% of the gap on average, the relaxation energies by 1.5% of their mean and the barriers by 5% of theirs. In narrower gaps those were 1.3%, 7% and 27%, the last mostly in a few cases. Cross-sections typically moved under twofold, but at worst by over 10⁵ (in Ge). By the later, fuller set of those repeats, about one in nine distances between the minima, and one in seven Huang–Rhys factors, moved by 10% or more. Searching 26 crossings in all coordinates changed their barriers by about 20% of their mean, and lowered 5 by over 0.1 eV. In a small cell, VASP's HSE06 repeated 172 sums of the two relaxation energies to 0.3% of their mean in the wider gaps, and to 0.5% in the narrower. In one more it ended in another electronic state, and was 55% higher. A barrier that rests on an extended curve is rough. Searching 61 defects again, with three times the random moves, found a lower state at 7 of their 183 stable charges (4%).", "definitions": "Q is the mass-weighted distance along the straight line from the higher charge's minimum (x = 0) to the lower's (x = 1). A charge's relaxation energy is its energy at the other's structure above its own minimum. Its phonon energy is from the cell's curvature along Q about that minimum, and its Huang–Rhys factor counts the phonons in its relaxation. A barrier on the curves is the least classical energy at which the two states meet, with the carrier at its band's edge. Tunnelling or a crossing off the line can make a real activation energy far lower, and a repulsive centre's field adds to it. Marcus's is (released − λ)²/4λ, for the mean relaxation energy λ, where the two are within twofold. A capture is inverted if it releases more than the final charge's relaxation energy. Light's energies are vertical ones, between the level and that band's edge. They're given where they lie in the gap and both charges keep the carrier on the defect, and don't show that it glows. A width is at half height, for a Gaussian. It takes one vibration along the line for all those in the cell, and so is narrower than they would give wherever soft and stiff ones both take part. A cross-section is for direct capture by many phonons alone, into one final structure, and is the coefficient over √(3kT/m), with the density-of-states mass. It leaves out capture through excited or hydrogen-like states, other vibrations, Auger capture and light, so a real one can be far larger. The carrier is taken to be in its band, though many oxides trap holes by themselves. A host's atom between the sites, with an empty site beside it, has sometimes just swung aside by about 1 Å, with its bonds whole. A small v is a vacancy.", "notes_with_values_in_HSE06_unless_they_name_another_method": ["In this host HSE06 traps a hole with no defect, about 0.35 eV from its band's edge. So a defect binds one only by as much as its level is deeper than that."], "band_gap_eV": {"HSE06": 5.62, "DD-r²SCAN": 6.33, "HISS": 6.49, "r²SCAN": 4.47}, "level_above_valence_band_eV": {"HSE06": 4.53, "DD-r²SCAN": 4.88, "HISS": 5.14, "r²SCAN": 3.74}, "distance_between_the_minima_u½Å": {"HSE06": 1.92, "DD-r²SCAN": 1.93, "HISS": 1.82, "r²SCAN": 1.92}, "longest_move_of_an_atom_Å": {"HSE06": 0.09, "DD-r²SCAN": 0.09, "HISS": 0.09, "r²SCAN": 0.09}, "part_of_each_relaxation_energy_from_ions_beyond_the_cell_eV": 0.29, "states": [{"charge": 1, "net_spin_μB": 0, "structure_in_HSE06": "One Ta lies on a 7-fold site of Hf, with 6 O at 1.93 to 2.18 Å. A 4-fold site of O is empty, 2.12 Å from the Ta.", "relaxation_energy_eV": {"HSE06": 0.79, "DD-r²SCAN": 0.82, "HISS": 0.85, "r²SCAN": 0.73}, "phonon_energy_meV": {"HSE06": 34, "DD-r²SCAN": 35, "HISS": 38, "r²SCAN": 32}, "Huang_Rhys_factor": {"HSE06": 18.0, "DD-r²SCAN": 19.0, "HISS": 18.0, "r²SCAN": 17.0}}, {"charge": 0, "net_spin_μB": 1, "structure_in_HSE06": "One Ta lies on a 7-fold site of Hf, with 6 O at 2.03 to 2.18 Å. A 4-fold site of O is empty, 2.03 Å from the Ta.", "relaxation_energy_eV": {"HSE06": 0.73, "DD-r²SCAN": 0.77, "HISS": 0.81, "r²SCAN": 0.64}, "phonon_energy_meV": {"HSE06": 32, "DD-r²SCAN": 33, "HISS": 36, "r²SCAN": 29}, "Huang_Rhys_factor": {"HSE06": 17.0, "DD-r²SCAN": 18.0, "HISS": 18.0, "r²SCAN": 16.0}}], "electron_capture": {"reaction": "Ta_Hf–v_O(+1) + e⁻ → Ta_Hf–v_O(0)", "centre": "attractive", "energy_released_eV": {"HSE06": 1.09, "DD-r²SCAN": 1.45, "HISS": 1.36, "r²SCAN": 0.73}, "barrier_rests_on_an_extended_curve_in": "HSE06 and r²SCAN", "barrier_on_the_curves_eV": {"HSE06": 0.05, "r²SCAN": 0.0}, "Marcus's_barrier_eV": {"HSE06": 0.04, "DD-r²SCAN": 0.13, "HISS": 0.08, "r²SCAN": 0.0}, "emitted_light_eV": {"HSE06": 0.36, "DD-r²SCAN": 0.68, "HISS": 0.55, "r²SCAN": 0.09}, "its_width_at_0_K_eV": {"DD-r²SCAN": 0.46}, "absorbed_light_that_frees_the_carrier_eV": {"HSE06": 1.88, "DD-r²SCAN": 2.27, "HISS": 2.2, "r²SCAN": 1.45}, "doubts_on_the_cross_section": "A value over 2.4e-14 cm² passes what s-wave scattering allows at 300 K, so it only shows that the capture is very fast.", "direct_multiphonon_cross_section_at_300_K_cm²": {"HSE06": 3e-14, "DD-r²SCAN": 2.3e-15, "HISS": 8.4e-15, "r²SCAN": 9e-14}, "its_range_among_the_hybrids_in_decades": 1.1, "in_HSE06": {"coupling_eV_per_u½Å": 0.028, "coupling_taken_at": "Ta_Hf–v_O(0)", "Sommerfeld_factor_at_300_K": 9.2, "coefficient_at_300_K_cm³_per_s": 2.6e-07, "cross_section_cm²": {"150 K": 4.8e-14, "450 K": 2.5e-14}, "its_activation_energy_near_300_K_eV": -0.01}}, "hole_capture": {"reaction": "Ta_Hf–v_O(0) + h⁺ → Ta_Hf–v_O(+1)", "centre": "neutral", "energy_released_eV": {"HSE06": 4.53, "DD-r²SCAN": 4.88, "HISS": 5.14, "r²SCAN": 3.74}, "barrier_on_the_curves_eV": {"HSE06": "over 2.5", "DD-r²SCAN": "over 2.5", "HISS": "over 2.5", "r²SCAN": "over 2.5"}, "Marcus's_barrier_eV": {"HSE06": "over 2.5", "DD-r²SCAN": "over 2.5", "HISS": "over 2.5", "r²SCAN": "over 2.5"}, "emitted_light_eV": {"HSE06": 3.74, "DD-r²SCAN": 4.06, "HISS": 4.29, "r²SCAN": 3.01}, "its_width_at_0_K_eV": {"HSE06": 0.48, "DD-r²SCAN": 0.49, "HISS": 0.5, "r²SCAN": 0.46}, "absorbed_light_that_frees_the_carrier_eV": {"HSE06": 5.26, "DD-r²SCAN": 5.65, "HISS": 5.95, "r²SCAN": 4.38}, "doubts_on_the_cross_section": "In HSE06 the capture releases over three times its relaxation energy, where one vibration gives far too little, and other routes usually take over.", "direct_multiphonon_cross_section_at_300_K_cm²": {"HSE06": "under 1e-24", "DD-r²SCAN": "under 1e-24", "HISS": "under 1e-24", "r²SCAN": "under 1e-24"}, "in_HSE06": {"coupling_eV_per_u½Å": 0.0036, "coupling_taken_at": "Ta_Hf–v_O(+1)", "Sommerfeld_factor_at_300_K": 1.0}}, "agreement_between_methods": {"the_level_lies": {"in the gap's upper half": "HSE06, DD-r²SCAN, HISS and r²SCAN"}, "the_lower_barrier_on_the_curves_is": {"the electron's": "HSE06, DD-r²SCAN, HISS and r²SCAN"}, "the_electron's_capture_is": {"inverted": "HSE06, DD-r²SCAN, HISS and r²SCAN"}, "the_hole's_capture_is": {"inverted": "HSE06, DD-r²SCAN, HISS and r²SCAN"}, "range_of_λ_among_the_hybrids_as_percent_of_its_mean": 9}, "atoms_in_HSE06": {"orbital_that_takes_the_carrier": "By Löwdin's projections at x = 0.5 and one k-point, which can make like atoms differ, it has 58% on Ta1 (mostly d), 7% on Zr2 (mostly d) and 5% on Zr1 (mostly d), and 2% on the half of the atoms that is furthest from the defect.", "bonds_and_near_distances_that_change_most_Å_from_+1_to_0": ["Hf1–Ta1 3.642 → 3.518", "O1–Ta1 1.926 → 2.032", "Zr2–Ta1 3.374 → 3.270", "Zr1–Ta1 3.407 → 3.318", "Zr3–O1 2.230 → 2.161", "O3–Ta1 2.057 → 2.119", "O4–Ta1 2.117 → 2.177", "O1–Hf2 2.212 → 2.153", "O5–Ta1 2.123 → 2.183"], "shortest_distances_between_a_vacancy's_neighbours_Å": ["Zr–Ta 3.37 → 3.27 (3.43 in the perfect crystal)", "Zr–Ta 3.41 → 3.32 (3.48 in the perfect crystal)", "Zr–Zr 3.53 → 3.46 (3.54 in the perfect crystal)", "Hf–Zr 3.56 → 3.51 (3.48 in the perfect crystal)", "Hf–Ta 3.64 → 3.52 (3.53 in the perfect crystal)", "Hf–Zr 3.95 → 3.89 (3.90 in the perfect crystal)"], "columns": "atom | place at x = 0, in Å from the defect's middle | move to x = 1, in Å | moments at x = 0 and 1, in μB | Bader charges likewise", "nearest_atoms": ["Ta1 | -0.55 0.68 0.60 | 0.07 -0.05 -0.03 | 0.00 0.61 | 2.33 1.97", "O1 | -1.37 2.30 -0.05 | -0.04 0.01 -0.04 | 0.00 0.02 | -1.32 -1.36", "O2 | 1.17 1.62 -0.01 | 0.04 0.01 0.01 | 0.00 0.01 | -1.38 -1.38", "O3 | -1.83 -0.28 1.89 | -0.03 -0.02 0.00 | 0.00 0.01 | -1.36 -1.37", "Zr1 | -0.82 -1.66 -1.86 | 0.02 0.03 0.02 | 0.00 0.05 | 2.56 2.52", "O4 | -2.03 -0.26 -0.57 | -0.04 -0.04 -0.02 | 0.00 0.02 | -1.39 -1.39", "O5 | 0.01 1.67 2.40 | 0.02 0.02 0.01 | 0.00 0.01 | -1.34 -1.34", "O6 | 0.73 -0.65 1.78 | 0.01 0.00 0.05 | 0.00 0.01 | -1.41 -1.40", "Zr2 | 1.78 0.72 -1.84 | -0.04 -0.01 0.02 | 0.00 0.07 | 2.60 2.54", "Hf1 | 2.18 -1.74 0.71 | -0.03 0.02 -0.02 | 0.00 0.02 | 2.71 2.67", "O7 | 0.76 -0.70 -3.03 | -0.01 0.00 -0.02 | 0.00 0.01 | -1.41 -1.41", "O8 | 3.06 -0.38 -0.60 | 0.02 0.02 -0.01 | 0.00 0.00 | -1.40 -1.41", "O9 | 1.18 -3.26 -0.14 | 0.01 -0.03 0.02 | 0.00 0.00 | -1.39 -1.39", "O10 | 0.04 1.72 -2.63 | 0.01 0.04 -0.06 | 0.00 0.02 | -1.37 -1.37", "Zr3 | -0.83 3.40 -1.91 | -0.02 -0.02 0.03 | 0.00 0.01 | 2.74 2.74", "Hf2 | -3.15 3.38 0.69 | 0.03 -0.02 -0.01 | 0.00 0.01 | 2.79 2.78"]}, "curves_in_HSE06": {"columns": "x | Q in u½Å | the cell's energy in eV above its own minimum, of Ta_Hf–v_O(+1) | of Ta_Hf–v_O(0). Brackets mark a point that the curve leaves out, as one charge's electrons are changing their state there or before it, and a dash one that wasn't obtained.", "points": ["-2.19 | -4.20 | 2.604 | –", "-1.62 | -3.11 | 1.406 | –", "-1.07 | -2.05 | 0.606 | (1.527)", "-0.52 | -1.01 | 0.143 | (0.989)", "0.00 | 0.00 | 0.000 | 0.444", "0.25 | 0.48 | 0.032 | 0.252", "0.50 | 0.96 | 0.127 | 0.113", "0.75 | 1.44 | 0.283 | 0.028", "1.00 | 1.92 | 0.501 | 0.000", "1.56 | 2.99 | 1.201 | 0.141", "2.15 | 4.13 | 2.261 | 0.600", "2.76 | 5.29 | 3.672 | 1.400", "3.39 | 6.51 | 5.502 | 2.601"]}, "host_crystal": {"primitive_cell_Å": ["0.0000 5.0511 0.0000", "-0.0077 0.0000 5.0781", "5.2654 0.0000 -0.0080"], "supercell_matrix": [[-2, 1, -1], [1, -2, -1], [-1, -2, 1]], "nearest_image_Å": 12.5, "means_over_directions_in_r²SCAN": {"optical_permittivity": 4.88, "static_permittivity": 23.6, "mean_longitudinal_optical_phonon_meV": 83}, "masses_of_one_band_and_valley_in_HSE06": {"electron": {"density_of_states": 1.8, "harmonic_mean": 1.8}, "hole": {"density_of_states": 2.5, "harmonic_mean": 1.7}}}, "run_times": ["HSE06 relaxation and search for lower electronic states in our DFT code, 3 runs (143 atoms): 31 to 35 s each on one H100.", "HSE06 in our DFT code: both charges' relaxations, the points of both curves, and the searches for lower electronic states (143 atoms): 257 s on one H100.", "HSE06 relaxation of the perfect supercell, and band edges in the primitive cell, in our DFT code (144 atoms): 24 s on one H200.", "HSE06 electron–phonon couplings with the band edges in our DFT code (143 atoms): 150 s on one H100.", "DD-r²SCAN in our DFT code: both charges' relaxations, the points of both curves, and the searches for lower electronic states (143 atoms): 264 s on one H100.", "DD-r²SCAN relaxation of the perfect supercell, and band edges in the primitive cell, in our DFT code (144 atoms): 24 s on one H200.", "HISS in our DFT code: both charges' relaxations, the points of both curves, and the searches for lower electronic states (143 atoms): 278 s on one H100.", "HISS relaxation of the perfect supercell, and band edges in the primitive cell, in our DFT code (144 atoms): 34 s on one H200.", "r²SCAN in our DFT code: both charges' relaxations, the points of both curves, and the searches for lower electronic states (143 atoms): 1,160 s on 32 vCPUs (AMD EPYC 9755).", "r²SCAN relaxation of the perfect supercell, and band edges in the primitive cell, in our DFT code (144 atoms): 17 s on 32 vCPUs (AMD EPYC)."]}